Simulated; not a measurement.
{"formula": "Ba3SrCa2W2O12", "space_group": "P1", "property": "dielectric response", "method": {"name": "r²SCAN perturbation theory, at 0 K", "program": "dft", "known_error": "In our tests against measurements, in r²SCAN, electronic permittivities under 5, in transition metals' compounds, were typically 10% off (4 crystals), and static ones from 20 to 40 were 16% off (20, mostly measured at room temperature)."}, "notes": ["The indices and the reflectance, at normal incidence, hold well below the gap and above the vibrations, and the polarisability is by Clausius and Mossotti's relation. A single permittivity is a mean over directions, and the single index and the reflectance follow from the mean electronic permittivity. The principal indices are listed lowest first, and the birefringence is their spread.", "Tensors have x along a and y in the plane of a and b, and a Born tensor is that of the atom at its site's listed position, with a row for each direction of the field. An element's sites are numbered in the structure's order.", "The listed frequencies are harmonic, at Γ and transverse, with each degenerate set given once. Stability away from Γ wasn't calculated.", "The static permittivity is for a cell that keeps its shape, so it leaves out any part from a piezoelectric strain.", "The values leave out spin–orbit coupling.", "The remaining notes are on the crystal's structure and ground state.", "In a wide-gap oxide of Ti, V, Nb, Ta, Mo or W, the gap in r²SCAN is typically 0 to 15% below the measured edge of absorption, by our tests."], "structure": {"cell": {"a": 5.899, "b": 5.933, "c": 10.186, "alpha": 73.31, "beta": 73.38, "gamma": 60.28}, "sites": [["Ba", "1a", 0, 0, 0], ["Ba", "1a", 0.2483, 0.2528, 0.2497], ["Ba", "1a", 0.5037, 0.498, 0.4997], ["Sr", "1a", 0.7371, 0.7574, 0.7556], ["Ca", "1a", 0.3742, 0.3765, 0.8724], ["Ca", "1a", 0.8753, 0.8751, 0.3777], ["W", "1a", 0.1252, 0.1252, 0.6278], ["W", "1a", 0.6261, 0.6258, 0.123], ["O", "1a", -0.0036, 0.455, 0.501], ["O", "1a", 0.0731, 0.9653, 0.5067], ["O", "1a", 0.1542, 0.3104, 0.745], ["O", "1a", 0.2762, 0.7945, 0.7516], ["O", "1a", 0.2724, 0.7233, 0.2272], ["O", "1a", 0.4852, 0.0343, 0.5312], ["O", "1a", 0.5022, 0.956, -0.0042], ["O", "1a", 0.5616, 0.4726, 1.0036], ["O", "1a", 0.6925, 0.7811, 0.2413], ["O", "1a", 0.7498, 0.2914, 0.2473], ["O", "1a", 0.7749, 0.1886, 0.7291], ["O", "1a", 0.9816, 0.5292, 0.0221]], "relaxed_in": "r²SCAN", "starting_structure": "a calculated one from the Materials Project"}, "values": {"static_permittivity": 25.3, "electronic_permittivity": 4.13, "ionic_permittivity": 21.1, "refractive_index": 2.03, "principal_refractive_indices": [2.03, 2.031, 2.038], "birefringence": 0.008, "reflectance_below_the_gap": 0.116, "electronic_polarisability_Å3_per_formula_unit": 35.6, "static_permittivity_tensor": [[24.2, 0.9, -1.4], [0.9, 20.5, -1.1], [-1.4, -1.1, 31.1]], "electronic_permittivity_tensor": [[4.13, -0.01, 0], [-0.01, 4.15, -0.01], [0, -0.01, 4.12]], "born_charges_e": [{"site": "Ba1", "mean": 2.73, "tensor": [[2.7, 0.02, 0], [-0.1, 2.79, -0.05], [-0.04, 0, 2.7]]}, {"site": "Ba2", "mean": 2.73, "tensor": [[2.73, 0.01, 0.02], [-0.1, 2.79, -0.07], [-0.05, 0, 2.66]]}, {"site": "Ba3", "mean": 2.72, "tensor": [[2.7, 0.04, 0], [-0.09, 2.82, -0.07], [-0.03, -0.02, 2.65]]}, {"site": "Sr", "mean": 2.56, "tensor": [[2.54, 0.06, 0.04], [-0.14, 2.56, -0.07], [-0.02, -0.01, 2.58]]}, {"site": "Ca1", "mean": 3.08, "tensor": [[3.06, -0.21, -0.08], [0.22, 3.12, 0.08], [0.07, -0.06, 3.05]]}, {"site": "Ca2", "mean": 3.09, "tensor": [[3.08, -0.15, -0.08], [0.15, 3.15, 0.08], [0.08, -0.06, 3.04]]}, {"site": "W1", "mean": 7.01, "tensor": [[7.0, -0.14, 0.03], [0.09, 6.86, 0.05], [0.09, -0.03, 7.16]]}, {"site": "W2", "mean": 6.96, "tensor": [[7.03, -0.14, -0.03], [0.11, 6.97, 0.07], [0.08, -0.05, 6.88]]}, {"site": "O1", "mean": -2.58, "tensor": [[-1.87, 0.25, -0.14], [0.14, -3.12, 1.11], [-0.13, 1.18, -2.73]]}, {"site": "O2", "mean": -2.59, "tensor": [[-2.54, -0.63, -0.82], [-0.74, -2.6, -0.8], [-0.9, -0.78, -2.62]]}, {"site": "O3", "mean": -2.55, "tensor": [[-2.45, -0.77, -0.73], [-0.77, -2.56, -0.78], [-0.78, -0.84, -2.64]]}, {"site": "O4", "mean": -2.56, "tensor": [[-1.76, 0.28, -0.15], [0.25, -3.14, 1.04], [-0.23, 1.15, -2.77]]}, {"site": "O5", "mean": -2.59, "tensor": [[-3.22, 0.64, 0.93], [0.59, -2.13, -0.39], [0.88, -0.35, -2.4]]}, {"site": "O6", "mean": -2.57, "tensor": [[-3.32, 0.6, 0.94], [0.47, -2.08, -0.3], [0.97, -0.34, -2.31]]}, {"site": "O7", "mean": -2.57, "tensor": [[-1.87, 0.15, -0.06], [0.12, -3.15, 1.16], [-0.11, 1.11, -2.67]]}, {"site": "O8", "mean": -2.58, "tensor": [[-2.65, -0.69, -0.89], [-0.71, -2.53, -0.74], [-0.86, -0.71, -2.55]]}, {"site": "O9", "mean": -2.59, "tensor": [[-2.66, -0.68, -0.81], [-0.72, -2.54, -0.71], [-0.81, -0.68, -2.57]]}, {"site": "O10", "mean": -2.58, "tensor": [[-1.87, 0.15, -0.06], [0.09, -3.19, 1.07], [-0.09, 1.08, -2.69]]}, {"site": "O11", "mean": -2.55, "tensor": [[-3.34, 0.55, 0.95], [0.54, -1.88, -0.28], [0.99, -0.24, -2.43]]}, {"site": "O12", "mean": -2.59, "tensor": [[-3.28, 0.65, 0.94], [0.61, -2.14, -0.4], [0.9, -0.34, -2.34]]}], "infrared_active_frequencies_cm-1": [50, 60, 65, 75, 81, 85, 89, 97, 99, 107, 110, 114, 117, 125, 126, 132, 138, 147, 150, 160, 185, 200, 210, 227, 237, 241, 247, 258, 259, 266, 270, 273, 278, 300, 307, 314, 319, 329, 398, 401, 411, 412, 419, 427, 444, 557, 560, 571, 575, 582, 587, 590, 604, 607, 729, 818, 827], "permittivity_that_each_adds": [0.85, 0.37, 0.32, 0.05, 0.25, 0.21, 0.02, 1.09, 1.36, 1.79, 0.29, 2.35, 0.23, 0.03, 1.83, 0.04, 0.04, 0.01, 0.01, 0.0, 0.0, 0.04, 0.38, 0.24, 0.07, 1.3, 0.09, 1.87, 2.14, 0.15, 0.62, 0.04, 0.0, 0.26, 0.54, 0.69, 0.1, 0.04, 0.0, 0.0, 0.0, 0.0, 0.0, 0.0, 0.0, 0.03, 0.06, 0.47, 0.35, 0.38, 0.06, 0.03, 0.01, 0.02, 0.0, 0.0, 0.0], "other_optical_frequencies_cm-1": [], "highest_polar_longitudinal_frequency_cm-1": 827}, "ground_state": {"method": "r²SCAN", "program": "dft", "energy_above_hull_meV_per_atom": 8, "magnetic_order": "none"}, "notes_on_the_results": {"notes": ["Of the 21.1 that the ions add to the mean permittivity, 2.35 comes from the vibration at 114 cm⁻¹ (kinetic energy 32% Ba, 27% Sr, 20% O and 19% W), 2.14 from that at 259 cm⁻¹ (50% Ca and 43% O) and 1.87 from that at 258 cm⁻¹ (50% Ca and 43% O). The lowest vibration that adds 0.1 or more is at 50 cm⁻¹ (83% O and 14% Sr), and adds 0.85. The polar vibrations' mean frequency, weighted by what each adds and taken over inverse squares, is 119 cm⁻¹.", "The lowest optical vibration's kinetic energy is 83% O and 14% Sr, and the highest one's 100% O."]}, "run_times": {"this_property": ["r²SCAN DFPT Γ-point phonons, permittivity and Born charges with their ground state (20 atoms, 32 k-points, further k-points of its own for the field's response): 5.9 min on 4 vCPUs (Intel Xeon Platinum 8375C)."]}}